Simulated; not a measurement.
{"material": "GaN with Ge on 6.25% of the cation sites and compensating vacancies on 2.08% of the cation sites, stress-free", "wanted": "its permittivity, stiffness and piezoelectric constants", "series": ["Wurtzites with 3 Ge on cation sites and 1 cation vacancy, in a cell of 48 formula units, stress-free: the host changes", "GaN with 3 X on cation sites and 1 cation vacancy, in a cell of 48 formula units, stress-free: the element X changes", "GaN with 3n Ge on cation sites and n cation vacancies, in a cell of 48 formula units, stress-free: the number n changes"], "method": "Plane-wave PAW DFT in our DFT code, at 0 K, in a neutral periodic cell of 48 formula units, Ga44Ge3N48, with a smooth cutoff centred at 570 eV (510 in HSE06). Structures were searched with the learned potential PET-MAD, and relaxed on the forces of r²SCAN+rVV10. The cations are in one fixed quasi-random arrangement. Vacancies and guest anions are on the lowest sites that a search of the stress-free phase found. The cell's a and c are relaxed, and it keeps its hexagonal shape. Values in r²SCAN, PBEsol, LDA and HSE06 are each relaxed again in that functional, on its own lattice. Gaps are between the last filled and the first empty level on four k-points that include Γ, after a search for lower electronic states. Optical permittivities and Born charges are by perturbation theory, on k-points that our DFT code refines. The ions' harmonic response, the stiffness and the Berry phases are by finite differences on a shifted 2×2×2 k-mesh, and in HSE06 on those four points.", "definitions": "Permittivities are relative and at fixed strain, stiffnesses are at fixed field, and piezoelectric constants are the proper ones. All are those of one domain, with no part from moving walls, hopping defects or a change of phase. Axis 3 is c, from a cation to the anion that it bonds along c, and the tensors are averaged about it. d33f = e33/C33 and e31f = e31 − e33·C13/C33 are a clamped film's, kt² = e33²/(e33² + ε₀·ε33·C33), and the sound speed is the longitudinal one at open circuit. The effective polar frequency is that at which one vibration with all the Born charges' strength would give the ions' part of the permittivity. The shifts are means along axis 3, for a field or a strain along it, and linearity is tested only there. Coordinations are Hoppe's effective ones.", "known_errors": ["Mean errors of r²SCAN+rVV10 against measurements at room temperature, with marks that were set beforehand: undoped wurtzites' stiffness, 5% on 15 values (mark 10%); undoped wurtzites' piezoelectric constants, 17% on 6 values (mark 20%); undoped wurtzites' static permittivity, 8% on 5 values (mark 15%); d33 in wurtzite alloys other than AlScN, 57% on 4 values (mark 30%), which misses; their gain in d33, 37% on 6 changes with doping (mark 50%); wurtzites' optical permittivity, 12% on 11 values (mark 10%) and 37% on 5 changes with doping (mark 50%), which misses.", "For GaN alone, the sizes were off by these amounts: static permittivity +0 to +1% (2 values); stiffness −2 to +5% (5 values); optical permittivity +1% (1 value).", "Most alloys' measured values are films' or resonators', and laboratories differ by up to about half, so that error may not all be the method's. Strained films, GaN's piezoelectric constants and hosts other than AlN, GaN and ZnO weren't checked against measurements.", "Against denser k-meshes, in three alloys, the semilocal permittivities, stiffnesses and e33 moved by 0.2% at most, and the shears' e by under 2%.", "In 8 polar cells VASP, along our DFT code's patterns of shifts, differed on average by 12.6% in the ions' part of ε33, 1.2% in e33 and 0.3% in C33.", "In 12 nitride alloys, the standard deviation between two or three quasi-random arrangements was 0 to 8% in e33, 1 to 12% in d33f and 0 to 5% in ε33."], "phases": {"wurtzite": {"static_permittivity_33": {"r²SCAN+rVV10": 10.67, "r²SCAN": 10.75, "PBEsol": 11.35, "LDA": 10.87, "HSE06": 10.39}, "static_permittivity_11": {"r²SCAN+rVV10": 9.74, "r²SCAN": 9.8, "PBEsol": 10.36, "LDA": 9.95, "HSE06": 9.43}, "optical_permittivity_33": {"r²SCAN+rVV10": 5.55, "r²SCAN": 5.54, "PBEsol": 6.06, "LDA": 5.85, "HSE06": 5.21}, "optical_permittivity_11": {"r²SCAN+rVV10": 5.41, "r²SCAN": 5.4, "PBEsol": 5.91, "LDA": 5.7, "HSE06": 5.08}, "e33_C_per_m2": {"r²SCAN+rVV10": 0.81, "r²SCAN": 0.74, "PBEsol": 0.77, "LDA": 0.84, "HSE06": 0.79}, "e31_C_per_m2": {"r²SCAN+rVV10": -0.42, "r²SCAN": -0.39, "PBEsol": -0.41, "LDA": -0.45, "HSE06": -0.4}, "e15_C_per_m2": {"r²SCAN+rVV10": -0.31, "r²SCAN": -0.28, "PBEsol": -0.3, "LDA": -0.33, "HSE06": -0.3}, "d33_pm_per_V": {"r²SCAN+rVV10": 2.8, "r²SCAN": 2.6, "PBEsol": 2.8, "LDA": 2.9, "HSE06": 2.7}, "d31_pm_per_V": {"r²SCAN+rVV10": -1.4, "r²SCAN": -1.3, "PBEsol": -1.5, "LDA": -1.5, "HSE06": -1.4}, "d15_pm_per_V": {"r²SCAN+rVV10": -3.3, "r²SCAN": -3.0, "PBEsol": -3.4, "LDA": -3.5, "HSE06": -3.1}, "d33f_pm_per_V": {"r²SCAN+rVV10": 2.09, "r²SCAN": 1.94, "PBEsol": 2.11, "LDA": 2.14, "HSE06": 2.04}, "e31f_C_per_m2": {"r²SCAN+rVV10": -0.62, "r²SCAN": -0.57, "PBEsol": -0.6, "LDA": -0.65, "HSE06": -0.59}, "thickness_coupling_kt2_percent": {"r²SCAN+rVV10": 1.8, "r²SCAN": 1.5, "PBEsol": 1.6, "LDA": 1.8, "HSE06": 1.7}, "C33_GPa": {"r²SCAN+rVV10": 387, "r²SCAN": 382, "PBEsol": 364, "LDA": 390, "HSE06": 385}, "C11_GPa": {"r²SCAN+rVV10": 350, "r²SCAN": 347, "PBEsol": 329, "LDA": 350, "HSE06": 353}, "C12_GPa": {"r²SCAN+rVV10": 130, "r²SCAN": 126, "PBEsol": 121, "LDA": 131, "HSE06": 127}, "C13_GPa": {"r²SCAN+rVV10": 94, "r²SCAN": 90, "PBEsol": 88, "LDA": 96, "HSE06": 93}, "C44_GPa": {"r²SCAN+rVV10": 94, "r²SCAN": 94, "PBEsol": 88, "LDA": 93, "HSE06": 97}, "sound_speed_along_c_km_per_s": {"r²SCAN+rVV10": 8.05, "r²SCAN": 8.03, "PBEsol": 7.84, "LDA": 8.0, "HSE06": 8.05}, "gap_eV": {"r²SCAN+rVV10": 1.19, "r²SCAN": 1.18, "PBEsol": 0.74, "LDA": 0.94, "HSE06": 2.08}, "lattice_constants_A": {"r²SCAN+rVV10": [3.175, 5.171], "r²SCAN": [3.182, 5.181], "PBEsol": [3.181, 5.182], "LDA": [3.151, 5.137], "HSE06": [3.183, 5.174]}, "what_explains_them_in_r²SCAN+rVV10": {"c_over_a": 1.629, "mean_u": 0.3767, "least_and_most_buckling_of_a_column_A": [0.51, 0.71], "volume_per_cation_site_A3": 22.56, "density_g_per_cm3": 6.068, "by_element": {"Ga": {"coordination": 4.0, "bond_A": 1.941, "bader_charge_e": 1.67, "born_charge_11_33_e": [2.64, 2.78], "shift_against_N_pm_per_MV_per_cm": 0.24, "shift_against_N_pm_per_percent_of_strain": 0.84}, "Ge": {"coordination": 3.9, "bond_A": 1.868, "bader_charge_e": 2.08, "born_charge_11_33_e": [3.12, 3.22], "shift_against_N_pm_per_MV_per_cm": 0.2, "shift_against_N_pm_per_percent_of_strain": 0.81}, "N": {"coordination": 3.9, "bond_A": 1.936, "bader_charge_e": -1.66, "born_charge_11_33_e": [-2.62, -2.75]}}, "largest_shear_stress_that_the_held_shape_leaves_GPa": 0.2, "vacancies'_and_guest_anions'_sites": [{"what": "cation vacancy", "bonded_sites": ["N", "N", "N", "N"], "nearest_dopant_A": 3.2}], "effective_polar_frequency_11_33_per_cm": [546, 527], "ions'_part_of_the_permittivity_33": {"linear": 5.11, "between fields of ±1 MV/cm": 5.11}, "with_the_ions_clamped": {"e33_C_per_m2": -0.84, "C33_GPa": 464}, "ions'_part_of_e33_C_per_m2": {"linear": 1.65, "between strains of ±0.5%": 1.65}}}}, "changes": {"from": "GaN, stress-free", "the wurtzite phase's static permittivity along c": {"r²SCAN+rVV10": 0.13, "r²SCAN": 0.12, "PBEsol": 0.16, "LDA": 0.17, "HSE06": 0.11, "methods_agree_on_the_sign": "yes"}, "the wurtzite phase's e33, in C/m²": {"r²SCAN+rVV10": 0.02, "r²SCAN": 0.01, "PBEsol": 0.02, "LDA": 0.03, "HSE06": 0.02, "methods_agree_on_the_sign": "too close to tell"}, "the wurtzite phase's d33 with its plane clamped, in pm/V": {"r²SCAN+rVV10": 0.13, "r²SCAN": 0.12, "PBEsol": 0.15, "LDA": 0.16, "HSE06": 0.12, "methods_agree_on_the_sign": "yes"}, "the wurtzite phase's thickness coupling kt², in %": {"r²SCAN+rVV10": 0.2, "r²SCAN": 0.1, "PBEsol": 0.1, "LDA": 0.1, "HSE06": 0.1, "methods_agree_on_the_sign": "too close to tell"}, "the wurtzite phase's C33, in GPa": {"r²SCAN+rVV10": -17, "r²SCAN": -17, "PBEsol": -18, "LDA": -19, "HSE06": -16, "methods_agree_on_the_sign": "yes"}}, "r²SCAN+rVV10_structure_of_the_wurtzite_phase": {"cell_A": [[9.524, 0.0, 0.0], [0.0, 10.997, 0.0], [0.0, 0.0, 10.341]], "fractional_positions": {"Ga": "0.9998 0.0002 0.0002; 0.1662 0.2501 0.0013; 0.9986 0.1679 0.2518; 0.1666 0.4175 0.2530; 0.9996 0.0017 0.5014; 0.1647 0.2526 0.4990; 0.9994 0.1668 0.7503; 0.1650 0.4162 0.7499; 0.9993 0.4993 0.0004; 0.1663 0.7496 0.9998; 0.0006 0.6648 0.2506; 0.1670 0.9174 0.2494; 0.9942 0.4984 0.4986; 0.1672 0.7470 0.5006; 0.9986 0.6656 0.7494; 0.1653 0.9152 0.7502; 0.3332 0.0000 0.0001; 0.5001 0.2485 0.0000; 0.3350 0.1680 0.2504; 0.5005 0.4177 0.2554; 0.5048 0.2555 0.4983; 0.3322 0.1692 0.7501; 0.3314 0.4996 0.0003; 0.5004 0.7497 0.9982; 0.3324 0.6645 0.2505; 0.5003 0.9168 0.2507; 0.3392 0.4971 0.4978; 0.5009 0.7456 0.4986; 0.3347 0.6664 0.7502; 0.5019 0.9153 0.7492; 0.6668 0.0000 0.0003; 0.8336 0.2506 0.0006; 0.6672 0.1675 0.2508; 0.8332 0.4177 0.2565; 0.6685 0.0007 0.5001; 0.8325 0.2556 0.4983; 0.6691 0.1673 0.7504; 0.8303 0.4170 0.7465; 0.6679 0.5012 0.9954; 0.8326 0.7496 0.9981; 0.8329 0.9163 0.2521; 0.8316 0.7474 0.4981; 0.6657 0.6632 0.7464; 0.8328 0.9152 0.7495", "Ge": "0.3328 0.0007 0.4999; 0.5039 0.4187 0.7485; 0.6664 0.6668 0.2527", "N": "0.9997 0.9991 0.1891; 0.1673 0.2497 0.1900; 0.0015 0.1649 0.4392; 0.1672 0.4187 0.4409; 0.0003 0.9991 0.6894; 0.1665 0.2498 0.6880; 0.0004 0.1663 0.9389; 0.1662 0.4160 0.9379; 0.0008 0.5005 0.1872; 0.1669 0.7510 0.1887; 0.0009 0.6682 0.4379; 0.1724 0.9181 0.4412; 0.0001 0.5001 0.6888; 0.1675 0.7488 0.6887; 0.9999 0.6670 0.9382; 0.1673 0.9167 0.9378; 0.3342 0.9998 0.1886; 0.5011 0.2503 0.1867; 0.3331 0.1603 0.4419; 0.4882 0.4095 0.4333; 0.3337 0.0008 0.6829; 0.5002 0.2550 0.6911; 0.3328 0.1658 0.9375; 0.4975 0.4152 0.9346; 0.3332 0.5002 0.1864; 0.5033 0.7480 0.1884; 0.3329 0.6661 0.4383; 0.4929 0.9204 0.4412; 0.3386 0.4969 0.6914; 0.4997 0.7501 0.6866; 0.3334 0.6667 0.9383; 0.4992 0.9169 0.9374; 0.6663 0.9990 0.1893; 0.8323 0.2503 0.1875; 0.6668 0.1653 0.4390; 0.8430 0.4121 0.4348; 0.6660 0.0006 0.6884; 0.8339 0.2490 0.6883; 0.6667 0.1661 0.9382; 0.8342 0.4159 0.9387; 0.6660 0.5066 0.1866; 0.8292 0.7473 0.1881; 0.6657 0.6868 0.4247; 0.8359 0.9180 0.4396; 0.6613 0.4972 0.7048; 0.8320 0.7489 0.6869; 0.6662 0.6688 0.9376; 0.8334 0.9166 0.9385"}}, "run_times": ["one phase's search with PET-MAD, and its r²SCAN+rVV10 relaxations in our DFT code, 2 runs (95 atoms): 583 to 879 s each on 8 vCPUs (AMD EPYC).", "r²SCAN+rVV10 relaxations and responses to fields and strains, for 1 phase, in our DFT code (95 atoms): 114 s on one H200.", "the phases relaxed again in r²SCAN, in our DFT code, with steps from PET-MAD (95 atoms): 85 s on 8 vCPUs (AMD EPYC).", "r²SCAN relaxations and responses to fields and strains, for 1 phase, in our DFT code (95 atoms): 77 s on one H200.", "the phases relaxed again in PBEsol, in our DFT code, with steps from PET-MAD (95 atoms): 43 s on 8 vCPUs (AMD EPYC).", "PBEsol relaxations and responses to fields and strains, for 1 phase, in our DFT code (95 atoms): 64 s on one H200.", "the phases relaxed again in LDA, in our DFT code, with steps from PET-MAD (95 atoms): 70 s on 8 vCPUs (AMD EPYC).", "LDA relaxations and responses to fields and strains, for 1 phase, in our DFT code (95 atoms): 60 s on one H200.", "HSE06 relaxations and responses to fields and strains, for 1 phase, in our DFT code (95 atoms): 195 s on one H200."]}